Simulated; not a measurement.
{"formula": "Ca2ScPt4Si3", "space_group": "P-4m2", "property": "plasma frequency and Fermi velocity", "method": {"name": "r²SCAN", "program": "The DFT code and BoltzTraP2 26.3.1", "known_error": "In our tests on 28 metals, its plasma frequencies missed the measured ones by 13% in the median and were mostly too high, most of all in the magnets Fe and FeSn, at 1.7 and 2.6 times the measured."}, "notes": ["BoltzTraP2 interpolated the bands from 276 irreducible k-points. The sums over the Fermi surface are at 300 K, without spin–orbit coupling. The plasma frequency is Drude's, unscreened. All electrons are taken to have one mean free path λ, which isn't calculated. Correlations that make electrons heavier are left out."], "structure": {"cell": {"a": 4.175, "c": 10.519}, "sites": [["Ca", "2g", 0, 0.5, 0.2623], ["Sc", "1a", 0, 0, 0], ["Pt", "1c", 0.5, 0.5, 0.5], ["Pt", "1d", 0, 0, 0.5], ["Pt", "2g", 0, 0.5, 0.8491], ["Si", "1b", 0.5, 0.5, 0], ["Si", "2g", 0, 0.5, 0.6245]], "relaxed_in": "r²SCAN", "starting_structure": "a calculated one from the Alexandria database"}, "values": {"plasma_frequency_eV": 3.6, "rms_fermi_velocity_1e5_m_per_s": 4.7, "resistivity_times_mean_free_path_1e-16_ohm_m2": 18.2, "lowest_plasma_frequency_eV": 2.72, "highest_plasma_frequency_eV": 3.97, "resistivity_times_mean_free_path_along_best_axis_1e-16_ohm_m2": 15.0, "resistivity_times_mean_free_path_along_worst_axis_1e-16_ohm_m2": 31.9}, "ground_state": {"method": "r²SCAN", "program": "dft", "energy_above_hull_meV_per_atom": 71, "magnetic_order": "none"}, "notes_on_the_results": {"notes": ["The plasma frequency is 3.97 eV in the ab plane and 2.72 along c, with a root mean square of 3.60. On their own k-mesh, these sums have 0.41 states per eV and atom at the Fermi level.", "The resistivity times λ is 15.0 × 10⁻¹⁶ Ω m² in the ab plane and 31.9 along c, with a harmonic mean of 18.2."]}, "run_times": {"this_property": ["r²SCAN single point with band energies (10 atoms, 256 k-points, bands at 50 k-points): 26 s on 4 vCPUs (Intel Xeon).", "r²SCAN single point with band energies, 4 runs (10 atoms, 256 k-points): from 13 s (bands at 126 k-points) to 27 s (bands at 320 k-points) on 16 vCPUs (AMD EPYC), summing to 71 s.", "BoltzTraP2, band interpolation and Boltzmann transport, 3 runs (10 atoms, 7 bands): from 3 s (50 irreducible k-points) to 4 s (276 irreducible k-points) on 4 vCPUs (AMD EPYC), summing to 10 s.", "Together these used 21 vCPU-minutes."]}}